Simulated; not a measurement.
{"material": "amorphous SiO₂/largely crystalline HfO₂ with an oxide layer of 50% La and 50% Pm", "family": "dipole layers between amorphous silica and largely crystalline hafnia", "design": {"dopant": "La", "codopant": "Pm", "share": 50}, "added_cations_1e14_per_cm2": {"La": 3.63, "Pm": 3.63}, "method": "Learned potentials made this structure. NEP89 quenched the two films, and PET-MAD relaxed them, and then, with every mass set to 25 u, melted the middle of the stack at 5000 K, held it at 3200 K for 4.5 ps, cooled it to 1400 K in 9 ps and then to 100 K, and relaxed it. r²SCAN in our DFT code at 500 eV (PAW, Γ point, dipole correction) then relaxed it for up to 12 steps, towards 0.12 eV/Å. Atoms tagged 0 stayed where the potentials put them, and those tagged 2 moved as one body. The undoped stacks' and crystalline oxides' values were calculated beforehand in our DFT code, with the same PAW files. A threshold shift is the vacuum step of a blank, which is the same stack with a layer of HfO₂, less this stack's. The learned potential is poor for open 4f shells, so it melted La in place of Pm, and only the DFT relaxation tells the two apart. There Pm is trivalent, with its 4f electrons held in the core, so their levels are left out of the gap.", "check_against_measurements": "This method missed its check: for six elements, differences between mean shifts were 0.32 V off, where 0.25 was allowed and predicting no change gives 0.44. That supports a large change's direction, and not its size. The other quantities are unchecked. No measured shift was compared for Pm.", "limits": "There is no silicon channel, gate metal or fixed charge, and the layer was put at the interface by hand. The potentials have no explicit long-range electrostatics. PET-MAD's energies favour large dipoles more than r²SCAN's do, so it probably exaggerates differences between layers. The slab's free faces can set its gap. The melt's height is fixed by an assumed volume for each oxide, which the added thickness mostly repeats.", "note": "This is one small glass. Its step scatters from glass to glass by 0.6 to 1.2 V, depending on the layer, so only the mean of many is a prediction. A state's shares are as our DFT code divides it among the atoms, and another division would give other shares.", "caution": "Some of these results are doubtful; see the notes after them.", "zero_of_the_shifts": "The blank only adds HfO₂ to HfO₂, which should shift nothing, yet its vacuum step lies 0.26 ± 0.05 V from that of the stack with no layer, for an unknown cause. So the zero of these shifts is unsure by about that much, and those from the blank were mostly more negative than the measured ones.", "threshold_shift_of_all_cells_V": {"mean": -0.675, "standard_error": 0.064, "cells": 128, "mean_from_the_stack_with_no_layer": -0.411}, "r2SCAN": {"vacuum_step_hafnia_less_silica_eV": -0.816, "slab_gap_eV": 4.342, "highest_filled_state_shares": {"O": 0.95, "Si": 0.01, "Hf": 0.03, "La": 0.02, "Pm": 0.0}, "lowest_empty_state_shares": {"O": 0.38, "Si": 0.0, "Hf": 0.6, "La": 0.01, "Pm": 0.0}, "threshold_shift_V": -0.612, "largest_force_left_eV_per_angstrom": 0.042, "dopants": {"La": {"effective_coordination_number": 5.52, "oxygen_bond_angstrom": 2.434, "share_of_its_oxygens_on_Si": 0.47, "share_of_its_oxygens_on_Hf": 0.47}, "Pm": {"effective_coordination_number": 6.27, "oxygen_bond_angstrom": 2.41, "share_of_its_oxygens_on_Si": 0.36, "share_of_its_oxygens_on_Hf": 0.59}}, "Si_O_Si_bridges": 43, "oxygens_on_one_Si": 10, "O_O_bonds": 0}, "structure_from_the_learned_potentials": {"cell_angstrom": [10.5, 10.5, 30.0], "elements": "O Si Si Si O O O Si O O O Si Si O Si O Si Si Si O Si O O Si O O O Si Si O O O O O Si O O Si O O Si O O O O Si O O Si O O O O Si O Si O O O Si Si O O Si O O O O O O O O O O O O O O O Hf O O O Hf O O O Hf O O Hf O Hf O O O O Hf O O O Hf O O Hf O O Hf Hf Hf O O O Hf O Hf O O O O O Hf Hf Hf Hf O O O Hf Hf O O Hf O O O Hf Hf Hf O Hf O O O O O O O O O O La Pm Pm O La O La O La O O Pm Pm", "tags": "00111100000110111001000110100110001110100111110011010100111110001101111012212111111212121221211121122221122121122121221212122111122212221121222111111111111111111111", "positions_angstrom": [[3.377, 3.662, 6.148], [4.443, 4.417, 7.132], [7.171, 6.612, 9.301], [1.65, 10.019, 13.851], [4.3, 6.281, 11.915], [3.657, 6.578, 14.448], [4.053, 10.207, 8.596], [3.452, 9.07, 7.594], [10.32, 10.194, 5.961], [0.429, 7.787, 7.244], [9.6, 4.135, 7.459], [4.49, 10.029, 12.886], [4.492, 0.258, 10.032], [0.727, 4.237, 5.504], [1.272, 3.878, 13.613], [3.752, 1.679, 10.124], [0.864, 8.158, 11.659], [1.226, 7.245, 8.593], [0.24, 4.218, 8.578], [2.562, 4.668, 13.068], [5.361, 7.169, 7.076], [0.87, 9.965, 8.416], [9.397, 2.346, 5.47], [8.728, 8.946, 10.806], [0.737, 1.385, 10.227], [4.699, 8.564, 6.689], [7.843, 1.872, 11.719], [9.644, 3.925, 5.872], [10.428, 0.563, 9.091], [1.348, 9.58, 12.281], [9.293, 10.17, 9.865], [4.219, 6.012, 7.009], [7.773, 5.666, 8.104], [6.551, 6.678, 6.084], [0.869, 2.865, 10.842], [4.866, 3.819, 11.095], [10.242, 3.75, 10.039], [0.819, 9.331, 6.916], [0.028, 4.91, 13.88], [2.749, 7.837, 8.431], [1.814, 3.294, 6.35], [8.193, 7.737, 9.85], [5.711, 0.68, 12.769], [5.208, 8.944, 13.847], [8.224, 5.735, 14.71], [3.048, 6.224, 13.0], [6.019, 4.172, 6.739], [0.948, 5.666, 8.689], [6.88, 0.637, 11.549], [6.083, 0.556, 10.126], [9.992, 1.498, 7.838], [9.737, 8.247, 11.89], [1.41, 1.772, 5.94], [3.761, 3.277, 10.061], [2.364, 9.515, 6.465], [7.235, 5.285, 6.594], [3.197, 0.148, 13.695], [2.26, 3.628, 10.557], [0.866, 7.856, 10.063], [9.723, 5.431, 15.27], [5.497, 5.207, 11.618], [4.112, 3.984, 8.656], [5.928, 7.349, 8.604], [10.37, 1.303, 6.256], [6.612, 5.744, 10.551], [1.705, 8.686, 14.782], [1.483, 3.366, 7.948], [7.577, 9.651, 11.722], [4.118, 9.78, 11.303], [10.46, 6.642, 15.992], [1.77, 7.027, 12.384], [8.346, 4.826, 5.478], [1.53, 10.06, 17.302], [3.418, 5.319, 22.712], [10.417, 0.068, 22.709], [8.692, 3.972, 21.017], [6.917, 7.846, 22.522], [5.332, 7.199, 16.939], [1.713, 1.458, 20.869], [3.22, 8.005, 20.332], [5.164, 1.811, 20.711], [2.2, 7.477, 18.626], [6.831, 9.725, 19.117], [10.418, 3.845, 24.098], [1.725, 6.583, 20.89], [8.666, 2.551, 24.469], [9.255, 3.458, 18.692], [1.667, 1.181, 22.992], [5.279, 9.697, 17.031], [5.167, 7.803, 24.477], [3.418, 3.843, 24.094], [0.063, 1.194, 18.952], [5.169, 1.18, 22.992], [1.384, 9.221, 20.498], [6.606, 4.319, 19.33], [3.843, 4.409, 19.402], [3.416, 2.592, 22.508], [8.649, 0.241, 18.939], [3.324, 1.653, 18.69], [1.671, 4.991, 24.528], [3.417, 0.065, 22.706], [8.667, 6.437, 23.009], [1.667, 2.551, 24.462], [8.819, 6.73, 20.878], [1.884, 5.32, 18.768], [8.668, 10.248, 24.526], [10.418, 5.321, 22.716], [5.2, 0.59, 18.495], [10.416, 9.1, 24.104], [1.879, 0.124, 19.164], [7.531, 2.246, 14.779], [5.168, 2.55, 24.464], [10.41, 2.596, 22.51], [8.581, 5.324, 19.46], [5.168, 4.99, 24.527], [0.018, 7.682, 20.255], [10.408, 7.847, 22.523], [8.665, 7.804, 24.484], [10.414, 6.056, 18.947], [6.916, 2.594, 22.509], [7.669, 8.614, 15.944], [8.667, 1.184, 22.994], [7.073, 2.749, 20.474], [5.17, 6.432, 23.005], [6.919, 3.843, 24.097], [7.0, 1.66, 18.772], [3.797, 9.743, 19.433], [1.47, 3.922, 20.298], [6.809, 8.318, 17.688], [3.418, 9.099, 24.101], [6.92, 5.319, 22.714], [1.669, 10.246, 24.522], [10.336, 2.75, 20.358], [5.166, 10.246, 24.523], [1.665, 7.804, 24.476], [8.669, 4.992, 24.53], [5.235, 5.643, 18.383], [3.273, 2.792, 20.405], [6.918, 9.098, 24.103], [7.341, 6.476, 18.315], [1.668, 6.433, 23.006], [6.918, 0.066, 22.709], [3.415, 7.844, 22.52], [9.509, 8.906, 18.844], [0.576, 2.931, 12.431], [5.338, 1.75, 16.756], [8.652, 1.324, 20.794], [9.531, 3.984, 16.0], [4.836, 6.936, 19.95], [0.511, 0.394, 14.6], [1.584, 3.719, 17.578], [8.258, 3.565, 13.164], [7.406, 3.199, 16.91], [6.112, 6.688, 14.671], [8.747, 0.566, 16.963], [6.536, 0.226, 15.206], [3.34, 5.656, 17.317], [3.58, 3.469, 16.401], [6.281, 4.93, 12.992], [0.259, 2.058, 16.544], [5.668, 4.604, 16.588], [1.739, 3.024, 14.872], [10.187, 8.947, 16.16], [3.153, 8.037, 16.493]]}, "structure_after_r2SCAN": {"cell_angstrom": [10.5, 10.5, 30.0], "elements": "O Si Si Si O O O Si O O O Si Si O Si O Si Si Si O Si O O Si O O O Si Si O O O O O Si O O Si O O Si O O O O Si O O Si O O O O Si O Si O O O Si Si O O Si O O O O O O O O O O O O O O O Hf O O O Hf O O O Hf O O Hf O Hf O O O O Hf O O O Hf O O Hf O O Hf Hf Hf O O O Hf O Hf O O O O O Hf Hf Hf Hf O O O Hf Hf O O Hf O O O Hf Hf Hf O Hf O O O O O O O O O O La Pm Pm O La O La O La O O Pm Pm", "tags": "00111100000110111001000110100110001110100111110011010100111110001101111012212111111212121221211121122221122121122121221212122111122212221121222111111111111111111111", "positions_angstrom": [[3.377, 3.662, 6.148], [4.443, 4.417, 7.132], [7.177, 6.617, 9.298], [1.687, 10.07, 13.726], [4.305, 6.35, 11.723], [3.768, 6.697, 14.287], [4.053, 10.207, 8.596], [3.452, 9.07, 7.594], [10.32, 10.194, 5.961], [0.429, 7.787, 7.244], [9.6, 4.135, 7.459], [4.551, 10.069, 12.836], [4.526, 0.264, 10.012], [0.727, 4.237, 5.504], [1.347, 3.988, 13.49], [3.775, 1.678, 10.126], [0.871, 8.207, 11.609], [1.226, 7.245, 8.593], [0.24, 4.218, 8.578], [2.659, 4.745, 12.959], [5.361, 7.169, 7.076], [0.87, 9.965, 8.416], [9.397, 2.346, 5.47], [8.728, 8.973, 10.806], [0.735, 1.385, 10.223], [4.699, 8.564, 6.689], [7.87, 1.949, 11.608], [9.644, 3.925, 5.872], [10.428, 0.563, 9.091], [1.377, 9.648, 12.153], [9.284, 10.175, 9.839], [4.219, 6.012, 7.009], [7.773, 5.666, 8.104], [6.551, 6.678, 6.084], [0.875, 2.868, 10.813], [4.872, 3.826, 11.093], [10.231, 3.745, 10.027], [0.819, 9.331, 6.916], [0.155, 5.063, 13.744], [2.749, 7.837, 8.431], [1.814, 3.294, 6.35], [8.176, 7.752, 9.871], [5.732, 0.761, 12.679], [5.292, 9.002, 13.789], [8.324, 5.969, 14.333], [3.117, 6.314, 12.87], [6.019, 4.172, 6.739], [0.948, 5.666, 8.689], [6.913, 0.707, 11.471], [6.117, 0.574, 10.052], [9.992, 1.498, 7.838], [9.749, 8.286, 11.886], [1.41, 1.772, 5.94], [3.774, 3.274, 10.061], [2.364, 9.515, 6.465], [7.235, 5.285, 6.594], [3.237, 0.194, 13.599], [2.263, 3.624, 10.517], [0.813, 7.873, 10.025], [9.748, 5.644, 15.042], [5.486, 5.24, 11.572], [4.112, 3.984, 8.656], [5.928, 7.349, 8.604], [10.37, 1.303, 6.256], [6.656, 5.702, 10.527], [1.746, 8.726, 14.63], [1.483, 3.366, 7.948], [7.603, 9.724, 11.716], [4.186, 9.765, 11.265], [10.454, 6.83, 15.818], [1.809, 7.091, 12.302], [8.346, 4.826, 5.478], [1.7, 10.05, 17.064], [3.584, 5.448, 22.4], [10.583, 0.197, 22.397], [8.857, 4.109, 20.706], [7.083, 7.975, 22.21], [5.432, 7.363, 16.72], [1.866, 1.582, 20.568], [3.388, 8.137, 20.044], [5.33, 1.938, 20.392], [2.382, 7.584, 18.343], [6.988, 9.863, 18.897], [10.584, 3.974, 23.786], [1.888, 6.705, 20.584], [8.832, 2.68, 24.157], [9.372, 3.53, 18.39], [1.834, 1.31, 22.68], [5.442, 9.846, 16.807], [5.333, 7.932, 24.165], [3.584, 3.972, 23.782], [0.223, 1.305, 18.651], [5.335, 1.309, 22.68], [1.546, 9.336, 20.199], [6.76, 4.417, 18.989], [4.006, 4.52, 19.099], [3.582, 2.721, 22.196], [8.803, 0.346, 18.677], [3.462, 1.775, 18.388], [1.838, 5.12, 24.216], [3.584, 0.194, 22.394], [8.834, 6.566, 22.697], [1.833, 2.68, 24.15], [8.975, 6.856, 20.563], [2.041, 5.437, 18.497], [8.834, 10.377, 24.214], [10.584, 5.45, 22.404], [5.353, 0.738, 18.251], [10.583, 9.229, 23.792], [2.041, 0.234, 18.865], [7.684, 2.384, 14.616], [5.334, 2.679, 24.152], [10.576, 2.725, 22.198], [8.741, 5.453, 19.147], [5.334, 5.119, 24.215], [0.185, 7.798, 19.956], [10.575, 7.976, 22.211], [8.831, 7.934, 24.172], [10.58, 6.158, 18.668], [7.082, 2.723, 22.197], [7.814, 8.697, 15.743], [8.833, 1.313, 22.682], [7.253, 2.876, 20.163], [5.336, 6.561, 22.693], [7.085, 3.972, 23.785], [7.183, 1.777, 18.477], [3.96, 9.875, 19.18], [1.634, 4.044, 20.024], [6.934, 8.451, 17.475], [3.584, 9.228, 23.789], [7.086, 5.448, 22.402], [1.835, 10.375, 24.21], [10.503, 2.872, 20.055], [5.333, 10.375, 24.211], [1.831, 7.933, 24.164], [8.836, 5.121, 24.218], [5.381, 5.771, 18.107], [3.422, 2.907, 20.102], [7.084, 9.227, 23.791], [7.474, 6.599, 18.042], [1.834, 6.562, 22.694], [7.085, 0.195, 22.397], [3.582, 7.973, 22.208], [9.661, 9.01, 18.538], [0.593, 2.995, 12.393], [5.494, 1.921, 16.526], [8.825, 1.45, 20.503], [9.472, 4.215, 15.79], [5.003, 7.058, 19.674], [0.533, 0.434, 14.46], [1.715, 3.836, 17.329], [8.29, 3.728, 12.997], [7.458, 3.323, 16.703], [6.197, 6.768, 14.585], [8.873, 0.63, 16.703], [6.761, 0.311, 15.014], [3.482, 5.772, 17.03], [3.72, 3.591, 16.127], [6.209, 5.01, 12.984], [0.26, 2.258, 16.319], [5.852, 4.807, 16.257], [1.823, 3.088, 14.711], [10.31, 9.088, 16.012], [3.263, 8.116, 16.251]]}, "notes_on_the_results": {"known_limit": "Where our DFT code holds a lanthanide's 4f shell in the core, it uses pslibrary's PAW files with an added f projector. That projector was set by agreement with VASP, so a repeat in VASP isn't wholly independent. "}, "run_times": ["melt and quench of 2 cells with the learned potential PET-MAD, 64 runs (164 atoms): 2,078 to 4,706 s each on 4 vCPUs (AMD EPYC, Intel Xeon).", "r²SCAN relaxation in our DFT code, 128 runs (164 atoms): 149 to 1,070 s each on 16 vCPUs (AMD EPYC, Intel Xeon).", "HSE06 single point in our DFT code, 4 runs (164 atoms): 526 to 915 s each on 16 vCPUs (AMD EPYC, Intel Xeon)."]}